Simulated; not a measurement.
{"material": "amorphous Hf₀.₆Si₀.₄O₂ on GaAs", "family": "amorphous insulators on silicon, germanium and other cubic channels", "design": {"channel": "GaAs", "host": "Hf", "guest": "Si", "share": 0.4, "nitrogen": 0}, "what": "one periodic stack of amorphous Hf₀.₆Si₀.₄O₂ and GaAs(001), with two interfaces", "formula": "Ga48Hf27As40O102Si18", "method": "A stack is periodic, with two abrupt interfaces on GaAs(001), and has no native oxide, interlayer, hydrogen or fixed charge. Both of the channel's faces end in Ga. The insulator has just enough extra anions to take the electrons of the faces' cut bonds. The insulator was melted and quenched between the faces by the learned potential PET-MAD, with every mass set to 25 u, under restraints that keep the channel whole, its back bonds free of anions, the anions apart and the film unpolarised. Then r²SCAN relaxed it for up to about eight steps at one k-point, with the channel's inner planes held, and lined up the two sides by the potentials at their atoms. The insulator's edges are medians over 6 cells of the glass alone, which PET-MAD quenched and r²SCAN relaxed. They are from PBE0 with 1/ε∞ of exact exchange, in one snapshot of PET-MAD's zero-point and 300 K vibrations. The channel's edges are HSE06's at r²SCAN's lattice, with the valence edge raised as spin–orbit coupling raises r²SCAN's. The code is our DFT code, but for the channel's lattice and spin–orbit shift and the glass's ε∞, which are VASP's.", "check_against_measurements": {"summary": "This method failed its check, against internal photoemission from one group on 12 channels and photoemission from seven groups on silicon. Between channels, a change in the insulator's conduction edge over the channel's valence edge was 0.68 eV off (root mean square), where 0.5 was allowed and predicting no change gives 0.70. A change of insulator was 0.69 eV off for electrons, against 0.64, and 0.87 for holes, against 0.92. Without silica, both were about twice as far off as predicting no change. Against internal photoemission, the conduction edges of insulators other than silica lay 0.5 eV too low on silicon, on average, and 0.5 eV too high on germanium. Barriers for holes were 0.7 eV too high on average, and Al₂O₃'s and HfO₂'s on silicon 0.9 to 2.3 eV too high. Nine of the alloy channels weren't compared, SiGe among them. The channel's gap, which the barrier for electrons subtracts, is unchecked, as are the density, the permittivity and the bonds.", "properties": {}}, "caveats": ["The potential feels no long-range field, and it sets where the ions near the interface end up, and so the interface's dipole. Melting eight pairs again in r²SCAN moved their mean barriers by up to 0.7 eV, and the standard errors leave that out.", "A stack has a gap if r²SCAN gives it over 0.3 eV at its one k-point. The others are averaged in, and the mean is unsound if they are the majority.", "By our own rule, a cell is partly crystallised if its cations' strongest Bragg peak is over half a perfect crystal's. Glassy ones have 0.15 to 0.4 of it, and some lie between.", "The hybrid's gaps of these glasses can miss those of real films by about 2 eV either way. Silica's is 9.9 eV against a measured 8.9 (Afanas'ev and Stesmans, 2000)."], "this_stack": {"electron_barrier_ev": 2.941, "hole_barrier_ev": 3.199, "r2scan_gap_at_one_k_point_ev": 1.754}, "mean_of_all_stacks": {"electron_barrier_ev": 2.735, "hole_barrier_ev": 3.408, "percent_with_a_gap": 100.0}, "partly_crystallised": false, "strongest_bragg_peak_of_the_cations": 0.207, "mean_atom_of_the_channel_faces": {"bonds_to_insulator_anions": 2.062, "bonds_to_insulator_cations": 0.0, "bonds_along_the_face": 0.0, "share_with_under_four_bonds": 0.0}, "largest_force_left_ev_angstrom": 0.108, "quench_ps": 13.8, "structure_from_learned_potential": {"lattice_angstrom": [[11.336, 0.0, 0.0], [0.0, 11.336, 0.0], [0.0, 0.0, 31.908]], "sites_fractional": [["Ga", 0.0213, 0.0044, 0.4479], ["Ga", 0.2348, 0.2137, 0.4331], ["Ga", 0.0263, 0.5344, 0.4519], ["Ga", 0.2551, 0.7487, 0.4505], ["Ga", 0.4853, 0.9849, 0.439], ["Ga", 0.7614, 0.2521, 0.4427], ["Ga", 0.522, 0.5144, 0.4454], ["Ga", 0.7343, 0.723, 0.4468], ["As", 0.1234, 0.3794, 0.4045], ["As", 0.382, 0.118, 0.3922], ["As", 0.1294, 0.8692, 0.4023], ["As", 0.3791, 0.6263, 0.4035], ["As", 0.6299, 0.3756, 0.4003], ["As", 0.891, 0.126, 0.4019], ["As", 0.6332, 0.871, 0.4023], ["As", 0.8824, 0.6245, 0.4029], ["Ga", 0.0031, 0.2541, 0.3559], ["Ga", 0.2451, 0.9921, 0.3541], ["Ga", 0.0004, 0.7522, 0.3567], ["Ga", 0.2537, 0.5007, 0.3578], ["Ga", 0.5067, 0.2565, 0.354], ["Ga", 0.7572, 0.0026, 0.3577], ["Ga", 0.501, 0.7502, 0.3569], ["Ga", 0.7534, 0.5016, 0.3564], ["As", 0.125, 0.125, 0.3109], ["As", 0.375, 0.375, 0.3109], ["As", 0.125, 0.625, 0.3109], ["As", 0.375, 0.875, 0.3109], ["As", 0.625, 0.125, 0.3109], ["As", 0.875, 0.375, 0.3109], ["As", 0.625, 0.625, 0.3109], ["As", 0.875, 0.875, 0.3109], ["Ga", 0.0, 0.0, 0.2665], ["Ga", 0.25, 0.25, 0.2665], ["Ga", 0.0, 0.5, 0.2665], ["Ga", 0.25, 0.75, 0.2665], ["Ga", 0.5, 0.0, 0.2665], ["Ga", 0.75, 0.25, 0.2665], ["Ga", 0.5, 0.5, 0.2665], ["Ga", 0.75, 0.75, 0.2665], ["As", 0.125, 0.375, 0.2221], ["As", 0.375, 0.125, 0.2221], ["As", 0.125, 0.875, 0.2221], ["As", 0.375, 0.625, 0.2221], ["As", 0.625, 0.375, 0.2221], ["As", 0.875, 0.125, 0.2221], ["As", 0.625, 0.875, 0.2221], ["As", 0.875, 0.625, 0.2221], ["Ga", 0.0, 0.25, 0.1776], ["Ga", 0.25, 0.0, 0.1776], ["Ga", 0.0, 0.75, 0.1776], ["Ga", 0.25, 0.5, 0.1776], ["Ga", 0.5, 0.25, 0.1776], ["Ga", 0.75, 0.0, 0.1776], ["Ga", 0.5, 0.75, 0.1776], ["Ga", 0.75, 0.5, 0.1776], ["As", 0.125, 0.125, 0.1332], ["As", 0.375, 0.375, 0.1332], ["As", 0.125, 0.625, 0.1332], ["As", 0.375, 0.875, 0.1332], ["As", 0.625, 0.125, 0.1332], ["As", 0.875, 0.375, 0.1332], ["As", 0.625, 0.625, 0.1332], ["As", 0.875, 0.875, 0.1332], ["Ga", 0.0025, 0.9985, 0.0912], ["Ga", 0.2555, 0.2462, 0.0888], ["Ga", 0.0022, 0.5012, 0.0907], ["Ga", 0.2461, 0.7566, 0.0881], ["Ga", 0.4982, 0.997, 0.0843], ["Ga", 0.747, 0.2497, 0.0895], ["Ga", 0.5047, 0.5035, 0.0872], ["Ga", 0.7466, 0.7466, 0.0866], ["As", 0.1237, 0.3717, 0.048], ["As", 0.3774, 0.1313, 0.0385], ["As", 0.1196, 0.8841, 0.0424], ["As", 0.3778, 0.6399, 0.0448], ["As", 0.6354, 0.3772, 0.0431], ["As", 0.8702, 0.1128, 0.0492], ["As", 0.6151, 0.8586, 0.0356], ["As", 0.8794, 0.6192, 0.045], ["Ga", 0.9944, 0.2403, 0.0086], ["Ga", 0.2165, 0.0366, 0.9983], ["Ga", 0.9801, 0.7622, 0.0016], ["Ga", 0.2666, 0.4887, 0.0107], ["Ga", 0.4937, 0.2804, 0.9969], ["Ga", 0.762, 0.9784, 0.0012], ["Ga", 0.4928, 0.726, 0.983], ["Ga", 0.7953, 0.4637, 0.9994], ["Si", 0.5295, 0.0228, 0.7314], ["O", 0.7939, 0.3922, 0.8901], ["O", 0.3804, 0.3964, 0.9859], ["Si", 0.4904, 0.7544, 0.8907], ["Si", 0.9653, 0.442, 0.8012], ["Hf", 0.3401, 0.4596, 0.587], ["O", 0.5666, 0.2743, 0.9477], ["Si", 0.3568, 0.0609, 0.6589], ["Hf", 0.6542, 0.491, 0.7994], ["O", 0.9766, 0.7522, 0.5417], ["O", 0.6276, 0.7288, 0.8963], ["Hf", 0.3403, 0.5712, 0.8291], ["O", 0.1109, 0.2763, 0.9033], ["O", 0.4968, 0.5842, 0.7992], ["Si", 0.9108, 0.0119, 0.8088], ["O", 0.4786, 0.0735, 0.6323], ["Si", 0.6092, 0.1249, 0.5058], ["O", 0.5462, 0.1353, 0.761], ["Hf", 0.3953, 0.4727, 0.9252], ["O", 0.3609, 0.0239, 0.8017], ["Si", 0.2807, 0.8841, 0.5966], ["O", 0.5914, 0.2504, 0.6667], ["Hf", 0.7971, 0.2799, 0.8376], ["Hf", 0.1001, 0.746, 0.7584], ["O", 0.9178, 0.3516, 0.564], ["Hf", 0.1352, 0.6794, 0.5398], ["Hf", 0.3574, 0.975, 0.8937], ["O", 0.0579, 0.4216, 0.7645], ["O", 0.5445, 0.2482, 0.5176], ["O", 0.3951, 0.0398, 0.7085], ["O", 0.7917, 0.9667, 0.9], ["Si", 0.3169, 0.6495, 0.7023], ["O", 0.6337, 0.3324, 0.8259], ["O", 0.481, 0.084, 0.8931], ["O", 0.211, 0.8951, 0.7687], ["Hf", 0.2211, 0.426, 0.7397], ["O", 0.0699, 0.1193, 0.68], ["O", 0.286, 0.9903, 0.5571], ["Hf", 0.5595, 0.6385, 0.7292], ["Hf", 0.3911, 0.1963, 0.7791], ["O", 0.363, 0.299, 0.9083], ["O", 0.9053, 0.3476, 0.977], ["O", 0.5262, 0.5888, 0.955], ["O", 0.2296, 0.1114, 0.8705], ["O", 0.7057, 0.1027, 0.5413], ["O", 0.5374, 0.7552, 0.5146], ["Hf", 0.5083, 0.6809, 0.6227], ["O", 0.2442, 0.5568, 0.9568], ["O", 0.3793, 0.4043, 0.642], ["Si", 0.1291, 0.6096, 0.9322], ["O", 0.4768, 0.566, 0.5775], ["O", 0.1752, 0.7981, 0.5864], ["O", 0.3967, 0.7412, 0.7316], ["O", 0.6431, 0.6009, 0.4687], ["Si", 0.8817, 0.8722, 0.9193], ["O", 0.2253, 0.9004, 0.8553], ["O", 0.9756, 0.497, 0.5043], ["Hf", 0.0839, 0.8133, 0.8733], ["O", 0.4114, 0.8246, 0.5879], ["Hf", 0.5336, 0.253, 0.887], ["O", 0.1535, 0.0986, 0.4698], ["O", 0.2745, 0.4253, 0.801], ["Si", 0.8656, 0.4194, 0.5225], ["O", 0.3668, 0.8876, 0.4593], ["O", 0.1328, 0.643, 0.4724], ["O", 0.8483, 0.9443, 0.7033], ["O", 0.1583, 0.3369, 0.6924], ["O", 0.7027, 0.6769, 0.7729], ["O", 0.7103, 0.073, 0.6211], ["Hf", 0.2323, 0.1354, 0.5254], ["O", 0.8372, 0.131, 0.8089], ["O", 0.4493, 0.8427, 0.8521], ["O", 0.2753, 0.1752, 0.6507], ["O", 0.778, 0.5529, 0.9537], ["O", 0.3785, 0.5254, 0.7183], ["O", 0.9724, 0.5789, 0.8148], ["Si", 0.8859, 0.8499, 0.5255], ["O", 0.5404, 0.9014, 0.7585], ["O", 0.2099, 0.1994, 0.7948], ["O", 0.3331, 0.23, 0.4819], ["O", 0.1965, 0.5416, 0.5712], ["O", 0.761, 0.5045, 0.539], ["O", 0.0167, 0.9283, 0.9204], ["Hf", 0.6755, 0.5565, 0.9057], ["O", 0.7418, 0.5871, 0.8453], ["O", 0.4162, 0.2627, 0.8342], ["O", 0.9072, 0.1303, 0.5875], ["O", 0.8251, 0.4104, 0.7899], ["Hf", 0.0924, 0.101, 0.9134], ["O", 0.4118, 0.636, 0.8844], ["O", 0.0924, 0.1385, 0.9776], ["O", 0.0715, 0.7162, 0.9586], ["O", 0.9416, 0.9402, 0.4918], ["Si", 0.9931, 0.2421, 0.5802], ["O", 0.9131, 0.7385, 0.7522], ["O", 0.6239, 0.027, 0.6935], ["O", 0.5434, 0.4457, 0.8891], ["O", 0.7772, 0.7681, 0.5039], ["Hf", 0.953, 0.3643, 0.9134], ["O", 0.6618, 0.1307, 0.4595], ["Hf", 0.761, 0.8295, 0.737], ["Hf", 0.8548, 0.7094, 0.8172], ["Hf", 0.0118, 0.9808, 0.7086], ["Hf", 0.4163, 0.8641, 0.5212], ["O", 0.3771, 0.3101, 0.7307], ["Hf", 0.174, 0.0322, 0.81], ["Si", 0.7804, 0.1033, 0.9161], ["O", 0.8238, 0.3239, 0.488], ["O", 0.5517, 0.5638, 0.6687], ["Si", 0.7883, 0.0553, 0.5789], ["O", 0.6078, 0.4648, 0.7382], ["Si", 0.4234, 0.3164, 0.5084], ["O", 0.439, 0.8263, 0.933], ["O", 0.014, 0.0189, 0.8467], ["O", 0.8973, 0.7673, 0.8846], ["O", 0.9123, 0.1674, 0.9127], ["O", 0.0121, 0.0196, 0.7704], ["Hf", 0.6635, 0.6493, 0.5366], ["O", 0.0291, 0.7928, 0.8163], ["O", 0.2807, 0.9495, 0.6416], ["Si", 0.1439, 0.2284, 0.6614], ["O", 0.2697, 0.4712, 0.8773], ["O", 0.0928, 0.2009, 0.5464], ["O", 0.4413, 0.4453, 0.4904], ["O", 0.6499, 0.7579, 0.6973], ["O", 0.8279, 0.9232, 0.565], ["O", 0.2762, 0.7572, 0.5115], ["O", 0.3399, 0.6801, 0.6543], ["O", 0.7337, 0.0932, 0.9632], ["O", 0.0323, 0.511, 0.9237], ["O", 0.5074, 0.0214, 0.501], ["O", 0.1859, 0.6144, 0.7225], ["O", 0.3432, 0.3089, 0.5517], ["O", 0.856, 0.8514, 0.9702], ["O", 0.1681, 0.672, 0.8887], ["O", 0.8212, 0.8986, 0.8019], ["Hf", 0.4946, 0.3895, 0.6889], ["Si", 0.6064, 0.1136, 0.6525], ["O", 0.9783, 0.3506, 0.8417], ["Hf", 0.3782, 0.8488, 0.7884], ["O", 0.0907, 0.8316, 0.7049], ["O", 0.2424, 0.0047, 0.9418], ["O", 0.7029, 0.1737, 0.8821], ["Hf", 0.2493, 0.3026, 0.8576], ["O", 0.6554, 0.7154, 0.5931], ["O", 0.2623, 0.7015, 0.8004], ["O", 0.0732, 0.2752, 0.6204]]}, "structure_after_r2scan": {"lattice_angstrom": [[11.336, 0.0, 0.0], [0.0, 11.336, 0.0], [0.0, 0.0, 31.908]], "sites_fractional": [["Ga", 0.0135, 0.0087, 0.448], ["Ga", 0.2304, 0.2129, 0.4336], ["Ga", 0.019, 0.5305, 0.4502], ["Ga", 0.2457, 0.748, 0.4506], ["Ga", 0.4806, 0.9837, 0.4403], ["Ga", 0.7462, 0.2513, 0.4421], ["Ga", 0.518, 0.5129, 0.4467], ["Ga", 0.7287, 0.7264, 0.4441], ["As", 0.1211, 0.3779, 0.4042], ["As", 0.378, 0.117, 0.3931], ["As", 0.1235, 0.8719, 0.4027], ["As", 0.3746, 0.6253, 0.4046], ["As", 0.6245, 0.3787, 0.3992], ["As", 0.8816, 0.1269, 0.4025], ["As", 0.6272, 0.873, 0.4013], ["As", 0.8784, 0.6257, 0.4018], ["Ga", 0.0002, 0.2523, 0.3563], ["Ga", 0.2436, 0.9913, 0.3544], ["Ga", 0.9996, 0.752, 0.3564], ["Ga", 0.253, 0.4998, 0.3579], ["Ga", 0.5035, 0.2543, 0.3543], ["Ga", 0.7544, 0.0017, 0.3572], ["Ga", 0.4973, 0.7475, 0.3571], ["Ga", 0.7518, 0.5015, 0.3559], ["As", 0.125, 0.125, 0.3109], ["As", 0.375, 0.375, 0.3109], ["As", 0.125, 0.625, 0.3109], ["As", 0.375, 0.875, 0.3109], ["As", 0.625, 0.125, 0.3109], ["As", 0.875, 0.375, 0.3109], ["As", 0.625, 0.625, 0.3109], ["As", 0.875, 0.875, 0.3109], ["Ga", 0.0, 0.0, 0.2665], ["Ga", 0.25, 0.25, 0.2665], ["Ga", 0.0, 0.5, 0.2665], ["Ga", 0.25, 0.75, 0.2665], ["Ga", 0.5, 0.0, 0.2665], ["Ga", 0.75, 0.25, 0.2665], ["Ga", 0.5, 0.5, 0.2665], ["Ga", 0.75, 0.75, 0.2665], ["As", 0.125, 0.375, 0.2221], ["As", 0.375, 0.125, 0.2221], ["As", 0.125, 0.875, 0.2221], ["As", 0.375, 0.625, 0.2221], ["As", 0.625, 0.375, 0.2221], ["As", 0.875, 0.125, 0.2221], ["As", 0.625, 0.875, 0.2221], ["As", 0.875, 0.625, 0.2221], ["Ga", 0.0, 0.25, 0.1776], ["Ga", 0.25, 0.0, 0.1776], ["Ga", 0.0, 0.75, 0.1776], ["Ga", 0.25, 0.5, 0.1776], ["Ga", 0.5, 0.25, 0.1776], ["Ga", 0.75, 0.0, 0.1776], ["Ga", 0.5, 0.75, 0.1776], ["Ga", 0.75, 0.5, 0.1776], ["As", 0.125, 0.125, 0.1332], ["As", 0.375, 0.375, 0.1332], ["As", 0.125, 0.625, 0.1332], ["As", 0.375, 0.875, 0.1332], ["As", 0.625, 0.125, 0.1332], ["As", 0.875, 0.375, 0.1332], ["As", 0.625, 0.625, 0.1332], ["As", 0.875, 0.875, 0.1332], ["Ga", 0.0017, 0.9977, 0.0902], ["Ga", 0.2555, 0.2465, 0.0879], ["Ga", 1.0, 0.503, 0.0907], ["Ga", 0.2447, 0.7579, 0.0877], ["Ga", 0.4967, 0.9973, 0.0837], ["Ga", 0.7449, 0.2507, 0.0893], ["Ga", 0.5033, 0.5034, 0.0871], ["Ga", 0.7456, 0.7488, 0.086], ["As", 0.118, 0.3712, 0.0482], ["As", 0.3769, 0.1324, 0.0362], ["As", 0.1188, 0.883, 0.0399], ["As", 0.3743, 0.6378, 0.0443], ["As", 0.6328, 0.3784, 0.0421], ["As", 0.8666, 0.1134, 0.0491], ["As", 0.6081, 0.8556, 0.036], ["As", 0.8821, 0.624, 0.0439], ["Ga", 0.9883, 0.2421, 0.0084], ["Ga", 0.2116, 0.0397, 0.9964], ["Ga", 0.9794, 0.765, 0.9968], ["Ga", 0.2556, 0.4912, 0.0107], ["Ga", 0.4889, 0.2896, 0.9942], ["Ga", 0.75, 0.9836, 0.0033], ["Ga", 0.4786, 0.7227, 0.9811], ["Ga", 0.7924, 0.4706, 0.0001], ["Si", 0.5057, 0.0176, 0.7291], ["O", 0.7718, 0.3917, 0.891], ["O", 0.3623, 0.3922, 0.9861], ["Si", 0.4683, 0.7511, 0.8917], ["Si", 0.9318, 0.4471, 0.8027], ["Hf", 0.2866, 0.4428, 0.5931], ["O", 0.5413, 0.3244, 0.9412], ["Si", 0.3258, 0.054, 0.6598], ["Hf", 0.6078, 0.4893, 0.8087], ["O", 0.954, 0.7512, 0.5393], ["O", 0.6057, 0.7245, 0.8963], ["Hf", 0.299, 0.5766, 0.8345], ["O", 0.087, 0.2735, 0.9018], ["O", 0.4547, 0.5903, 0.8019], ["Si", 0.8809, 0.0107, 0.8102], ["O", 0.4423, 0.0772, 0.6312], ["Si", 0.5946, 0.1242, 0.5073], ["O", 0.5184, 0.1317, 0.7581], ["Hf", 0.3882, 0.4626, 0.9254], ["O", 0.3353, 0.0155, 0.8049], ["Si", 0.2602, 0.8804, 0.5948], ["O", 0.559, 0.2504, 0.6657], ["Hf", 0.7745, 0.2782, 0.8375], ["Hf", 0.0635, 0.7473, 0.7595], ["O", 0.9078, 0.3499, 0.5619], ["Hf", 0.1137, 0.6785, 0.5383], ["Hf", 0.3367, 0.9784, 0.8894], ["O", 0.0211, 0.4289, 0.7647], ["O", 0.5209, 0.2349, 0.5264], ["O", 0.3681, 0.0271, 0.7086], ["O", 0.7683, 0.9707, 0.9036], ["Si", 0.2846, 0.6479, 0.7041], ["O", 0.6083, 0.3154, 0.8251], ["O", 0.4642, 0.0849, 0.8896], ["O", 0.1837, 0.8939, 0.7689], ["Hf", 0.1871, 0.4255, 0.7425], ["O", 0.0214, 0.1216, 0.6786], ["O", 0.2719, 0.987, 0.5557], ["Hf", 0.5267, 0.6277, 0.7326], ["Hf", 0.3629, 0.1859, 0.7787], ["O", 0.346, 0.2901, 0.906], ["O", 0.8953, 0.349, 0.9781], ["O", 0.5161, 0.581, 0.9548], ["O", 0.208, 0.1103, 0.8691], ["O", 0.7082, 0.1082, 0.5363], ["O", 0.5128, 0.7276, 0.5159], ["Hf", 0.4748, 0.6608, 0.6229], ["O", 0.2358, 0.5608, 0.9567], ["O", 0.3362, 0.3924, 0.648], ["Si", 0.1226, 0.6018, 0.9288], ["O", 0.4197, 0.544, 0.5833], ["O", 0.1527, 0.7973, 0.5841], ["O", 0.367, 0.7403, 0.7322], ["O", 0.6426, 0.6025, 0.4667], ["Si", 0.8603, 0.8752, 0.9205], ["O", 0.1932, 0.898, 0.8573], ["O", 0.9623, 0.4956, 0.5019], ["Hf", 0.0602, 0.8019, 0.8759], ["O", 0.3894, 0.8161, 0.5877], ["Hf", 0.5128, 0.2535, 0.8813], ["O", 0.1438, 0.1026, 0.4694], ["O", 0.2331, 0.4311, 0.8049], ["Si", 0.8535, 0.4182, 0.5209], ["O", 0.3647, 0.881, 0.4591], ["O", 0.1222, 0.6411, 0.4709], ["O", 0.8054, 0.94, 0.7068], ["O", 0.1212, 0.3318, 0.6965], ["O", 0.6639, 0.674, 0.7768], ["O", 0.673, 0.0774, 0.6158], ["Hf", 0.2187, 0.1354, 0.5266], ["O", 0.8076, 0.1302, 0.8081], ["O", 0.4221, 0.8366, 0.8528], ["O", 0.2388, 0.1651, 0.6572], ["O", 0.7707, 0.5554, 0.9535], ["O", 0.3444, 0.5238, 0.7208], ["O", 0.9448, 0.5822, 0.8182], ["Si", 0.8722, 0.8591, 0.525], ["O", 0.5249, 0.8984, 0.7569], ["O", 0.1822, 0.1925, 0.7927], ["O", 0.3264, 0.2251, 0.4825], ["O", 0.1571, 0.5388, 0.5712], ["O", 0.75, 0.5045, 0.5375], ["O", 0.9955, 0.9303, 0.9198], ["Hf", 0.6576, 0.5514, 0.9079], ["O", 0.7156, 0.5859, 0.8476], ["O", 0.3902, 0.2649, 0.831], ["O", 0.8845, 0.1363, 0.5924], ["O", 0.7904, 0.4171, 0.7936], ["Hf", 0.0737, 0.0985, 0.9133], ["O", 0.3872, 0.6338, 0.8878], ["O", 0.0837, 0.1389, 0.9773], ["O", 0.0615, 0.7213, 0.949], ["O", 0.9347, 0.9492, 0.493], ["Si", 0.9768, 0.2404, 0.5811], ["O", 0.8771, 0.7353, 0.7555], ["O", 0.5925, 0.0253, 0.6892], ["O", 0.5234, 0.4555, 0.8774], ["O", 0.7602, 0.7859, 0.5016], ["Hf", 0.9319, 0.364, 0.914], ["O", 0.6302, 0.1444, 0.4591], ["Hf", 0.718, 0.8232, 0.74], ["Hf", 0.8238, 0.7104, 0.8196], ["Hf", 0.9672, 0.9822, 0.709], ["Hf", 0.4064, 0.8531, 0.5216], ["O", 0.3419, 0.3082, 0.7339], ["Hf", 0.1429, 0.0273, 0.8103], ["Si", 0.7588, 0.1076, 0.9194], ["O", 0.8092, 0.3226, 0.4871], ["O", 0.5195, 0.5501, 0.6711], ["Si", 0.7698, 0.0607, 0.5787], ["O", 0.5674, 0.4575, 0.7452], ["Si", 0.4095, 0.3128, 0.5115], ["O", 0.4231, 0.8233, 0.9344], ["O", 0.9852, 0.0262, 0.8469], ["O", 0.8713, 0.7686, 0.8867], ["O", 0.8917, 0.1682, 0.9164], ["O", 0.9799, 0.0135, 0.7708], ["Hf", 0.6641, 0.6556, 0.5342], ["O", 0.0015, 0.7957, 0.8186], ["O", 0.2543, 0.9435, 0.64], ["Si", 0.1094, 0.2253, 0.6645], ["O", 0.2499, 0.463, 0.8821], ["O", 0.0734, 0.1858, 0.5484], ["O", 0.441, 0.4354, 0.4907], ["O", 0.6212, 0.7426, 0.699], ["O", 0.8137, 0.9279, 0.5657], ["O", 0.258, 0.7597, 0.511], ["O", 0.3103, 0.6745, 0.6559], ["O", 0.7065, 0.0995, 0.9662], ["O", 0.0221, 0.5053, 0.925], ["O", 0.5075, 0.0077, 0.5032], ["O", 0.1527, 0.6169, 0.7237], ["O", 0.3136, 0.3057, 0.5514], ["O", 0.8443, 0.854, 0.9718], ["O", 0.1539, 0.6566, 0.8824], ["O", 0.7912, 0.8976, 0.806], ["Hf", 0.461, 0.3833, 0.692], ["Si", 0.5727, 0.1155, 0.6497], ["O", 0.9516, 0.351, 0.8415], ["Hf", 0.348, 0.8414, 0.7883], ["O", 0.051, 0.8363, 0.7068], ["O", 0.2291, 0.0055, 0.9399], ["O", 0.6829, 0.1775, 0.885], ["Hf", 0.2249, 0.3014, 0.8579], ["O", 0.6231, 0.6907, 0.5921], ["O", 0.2296, 0.7032, 0.8007], ["O", 0.0608, 0.28, 0.6201]]}, "definitions": "The barrier for holes is the channel's valence edge less the insulator's, and that for electrons is the insulator's conduction edge less the channel's. By our own rule, the glass's valence edge passes over one filled level for every 20 anions, which in oxides usually puts it 0.2 to 0.7 eV under the highest, and with nitrogen can put it further. Its conduction edge passes over up to as many empty levels that are spread over fewer than ten atoms.", "run_times": ["r²SCAN and HSE06 on the channel's crystal in our DFT code (8 atoms): 46 s on 16 vCPUs (Intel Xeon).", "melt, quench and vibrations of the glass with PET-MAD, 6 runs (105 atoms): 1,187 to 1,259 s each on 4 vCPUs (Intel Xeon).", "r²SCAN relaxation of the glass in our DFT code, 6 runs (105 atoms): 178 to 429 s each on 16 vCPUs (AMD EPYC, Intel Xeon).", "levels of the glass in our DFT code, once with HSE06 and twice with dielectric-dependent PBE0, 6 runs (105 atoms): 356 to 573 s each on 16 vCPUs (AMD EPYC, Intel Xeon).", "melt and quench of the insulator on the channel with PET-MAD, 10 runs (235 atoms): 519 to 1,441 s each on 16 vCPUs (AMD EPYC, Intel Xeon).", "r²SCAN relaxation of the stack in our DFT code, 10 runs (235 atoms): 245 to 468 s each on 16 vCPUs (AMD EPYC, Intel Xeon)."]}